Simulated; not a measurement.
{"formula": "C4H16Cl6N2Sn", "space_group": "Pnnm", "property": "electric field gradients and quadrupole couplings", "method": {"name": "r²SCAN+rVV10", "program": "dft", "known_error": "In our tests on 74 crystals, 83 quadrupole couplings of various elements lay typically 10% from the measured ones, and within 25% four times in five, though small ones can be far off."}, "notes": ["The gradients are for atoms at rest. Vzz is the tensor's principal value of largest size. A coupling is the size of eQVzz/h, for the isotope's tabulated quadrupole moment Q (Stone, IAEA, INDC(NDS)-0833, 2021). A site's number counts its element's sites in the structure's order.", "Spin–orbit coupling is left out, which can move the gradients at and beside Sn. In our tests it moved some heavy elements' by next to nothing, and Bi's in Bi₂Se₃ by over half.", "Our tests had no ²H, and no ¹⁴N in a molecule. Where water or a CH₃, NH₃ or NH₄ group turns, a measured coupling is an average, and can be far smaller.", "The remaining notes are on the crystal's structure and ground state.", "In a crystal of molecules, the gap in r²SCAN+rVV10 was typically 35 to 45% narrower than by G₀W₀ in our tests."], "caution": "Some of these results are doubtful; see the notes after them.", "values": {"sites": {"N": {"Vzz_1e21_V_per_m2": 1.45, "asymmetry": 1.0, "isotope": "14N", "quadrupole_coupling_size_MHz": 0.717, "highest_NQR_line_MHz": 0.717}, "H1": {"Vzz_1e21_V_per_m2": 2.84, "asymmetry": 0.08, "isotope": "2H", "quadrupole_coupling_size_MHz": 0.196, "highest_NQR_line_MHz": 0.151}, "H2": {"Vzz_1e21_V_per_m2": 2.78, "asymmetry": 0.08, "isotope": "2H", "quadrupole_coupling_size_MHz": 0.192, "highest_NQR_line_MHz": 0.148}, "H3": {"Vzz_1e21_V_per_m2": 2.79, "asymmetry": 0.09, "isotope": "2H", "quadrupole_coupling_size_MHz": 0.193, "highest_NQR_line_MHz": 0.149}, "H4": {"Vzz_1e21_V_per_m2": 3.04, "asymmetry": 0.01, "isotope": "2H", "quadrupole_coupling_size_MHz": 0.21, "highest_NQR_line_MHz": 0.158}, "H5": {"Vzz_1e21_V_per_m2": 2.75, "asymmetry": 0.09, "isotope": "2H", "quadrupole_coupling_size_MHz": 0.19, "highest_NQR_line_MHz": 0.146}, "Sn": {"Vzz_1e21_V_per_m2": 0.45, "asymmetry": 0.36}, "C1": {"Vzz_1e21_V_per_m2": 4.05, "asymmetry": 0.02}, "C2": {"Vzz_1e21_V_per_m2": 4.19, "asymmetry": 0.05}, "Cl1": {"Vzz_1e21_V_per_m2": 17.1, "asymmetry": 0.21, "Vzz_axis": "along its bonds to H and Sn", "isotope": "35Cl", "quadrupole_coupling_size_MHz": 33.7, "highest_NQR_line_MHz": 17.0}, "Cl2": {"Vzz_1e21_V_per_m2": 16.7, "asymmetry": 0.07, "Vzz_axis": "towards a neighbouring Sn", "isotope": "35Cl", "quadrupole_coupling_size_MHz": 33.0, "highest_NQR_line_MHz": 16.5}}}, "structure": {"cell": {"a": 7.215, "b": 14.183, "c": 7.103}, "sites": [["N", "4g", 0.3192, 0.3658, 0], ["H", "4g", 0.0551, 0.4281, 0], ["H", "4g", 0.4374, 0.7148, 0], ["H", "8h", 0.0726, 0.3195, 0.1255], ["H", "8h", 0.1396, 0.9045, 0.3852], ["H", "8h", 0.1285, 0.7345, 0.3751], ["Sn", "2a", 0, 0, 0], ["C", "4g", 0.1144, 0.3578, 0], ["C", "4g", 0.4141, 0.2731, 0], ["Cl", "4g", 0.1791, 0.8534, 0], ["Cl", "8h", 0.2013, 0.0637, 0.2467]], "relaxed_in": "r²SCAN+rVV10", "starting_structure": "a calculated one from the Materials Project"}, "ground_state": {"method": "r²SCAN+rVV10", "program": "dft", "energy_above_hull_meV_per_atom": 66, "magnetic_order": "none"}, "notes_on_the_results": {"notes": ["By Löwdin's projections, Cl1's p orbital along the axis of Vzz holds 1.63 electrons, and the two across it 1.95 each on average; Cl2's p orbital along the axis of Vzz holds 1.64 electrons, and the two across it 1.94 each on average. These counts move charge from anions to cations, so they compare only between sites with like neighbours, and to about 0.03 electron. In our tests such counts followed large changes of a gradient, but not always those of about 10%.", "Where the asymmetry is near 1, Vzz's sign and axis say little."]}, "run_times": {"this_property": ["r²SCAN+rVV10 single point with electric field gradients (58 atoms, 64 k-points): 26 s on 16 vCPUs (Intel Xeon).", "r²SCAN+rVV10 single point (58 atoms, 64 k-points): 79 s on 16 vCPUs (Intel Xeon).", "Together these used 28 vCPU-minutes."]}}